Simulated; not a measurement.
{"formula": "Sr6RhN", "space_group": "C2/m", "property": "relaxed structure and formation energy", "method": {"name": "r²SCAN+rVV10", "program": "dft", "known_error": "On layered crystals in our tests, it missed measured formation enthalpies by 0.08 eV per atom and volumes by 1.9% on average. Its competing phases and elements may have used any of our builds. Put on one zero, their energies agreed within 0.13 meV per atom in nine of ten, but about one magnetic run in fifty ended in another state."}, "notes": ["A learned potential took the relaxation's first steps, and DFT finished it. No distortion of lower symmetry was looked for, except any that an order of spins or orbitals brings, so the crystal may be unstable against one.", "The hull is built from a list of measured and predicted phases of these elements, in the same method. Most of those were relaxed by a learned potential and then loosely by DFT, which in a few left the potential's cell as it was.", "In our tests the cohesive energies of 22 transition metals missed by 0.4 eV per atom on average, and a compound carries its elements' errors in proportion.", "The states at the Fermi level are averaged over about 0.1 eV.", "A label such as Sr1 counts that element's sites, in the structure's order.", "The formation energy is relative to fcc Sr (ferromagnetic in r²SCAN+rVV10, unlike the real metal; the moments lower that metal by about 8 meV per Sr atom), fcc Rh and N₂ molecules.", "Our list of phases has no other structure of this formula, so none was compared.", "r²SCAN+rVV10 can give a metal moments that are too large, or that the real one lacks, and can choose the wrong order."], "caution": "Some of these results are doubtful; see the notes after them.", "values": {"formation_energy_eV_per_atom": -0.291, "energy_above_hull_meV_per_atom": 71, "cohesive_energy_eV_per_atom": 3.08, "band_gap_eV": 0.0, "states_at_fermi_level_per_eV_per_atom": 0.52, "unenhanced_sommerfeld_coefficient_mJ_per_K2_per_mol_of_atoms": 1.22, "density_g_per_cm3": 3.58, "volume_Å3_per_atom": 37.3, "magnetic_order": "ferromagnetic", "kind_of_order_is_decided_in_this_method": false, "net_moment_μB_per_formula_unit": 0.18, "dimensions_of_bonding": 2, "is_polar": false, "nearest_neighbours_Å": {"Sr–N": 2.64, "Sr–Rh": 2.89}, "neighbours": {"Sr1": "1 N at 2.64 Å and 1 Rh at 3.07 Å (N–Sr–Rh 177°)", "Sr2": "1 N at 2.64 Å and 1 Rh at 2.89 Å (N–Sr–Rh 97°)", "Rh": "6 Sr (4 at 2.89 and 2 at 3.07 Å) [octahedron, angles 78 to 102°]", "N": "6 Sr at 2.64 Å [NSr₆ octahedron]"}, "shortest_distances_of_other_pairs_Å": {"Sr–Sr": 3.65}, "lowest_mixture_of_other_formulas": [{"formula": "Sr2N", "space_group": "R-3m", "share_of_atoms": 0.375, "formation_energy_eV_per_atom": -0.724, "structure_is_from": "the Materials Project"}, {"formula": "Sr6Rh", "space_group": "Pnma", "share_of_atoms": 0.375, "formation_energy_eV_per_atom": -0.127, "structure_is_from": "Alexandria"}, {"formula": "Sr5Rh2", "space_group": "C2/c", "share_of_atoms": 0.25, "formation_energy_eV_per_atom": -0.172, "structure_is_from": "Alexandria"}], "energy_above_that_mixture_meV_per_atom": 71}, "structure": {"cell": {"a": 7.125, "b": 12.613, "c": 6.983, "beta": 108.01}, "sites": [["Sr", "4i", 0.2582, 0, 0.7209], ["Sr", "8j", 0.2201, 0.3554, 0.7412], ["Rh", "2a", 0, 0, 0], ["N", "2d", 0, 0.5, 0.5]], "relaxed_in": "r²SCAN+rVV10", "before_relaxation": {"source": "a calculated one from the Alexandria database", "space_group": "C2/m", "cell": {"a": 7.167, "b": 12.611, "c": 7.09, "beta": 107.82}, "sites": [["Sr", "4i", 0.2568, 0, 0.7235], ["Sr", "8j", 0.2207, 0.3548, 0.7374], ["Rh", "2a", 0, 0, 0], ["N", "2d", 0, 0.5, 0.5]]}}, "notes_on_the_results": {"notes": ["The strongest bonds, judged by their lengths, form layers, and the shortest contact between those is Sr–Sr at 4.40 Å.", "The magnetic order is undecided, since no order with opposed spins was tried.", "The Sr–Sr contact of 4.40 Å isn't counted as a bond, but is at most 5% longer than the bonds in Sr metal, so the crystal's bonding may well be three-dimensional after all."]}, "run_times": {"relaxation_and_ground_state": ["The learned potential PET-MAD, first guess at the structure, which DFT may not use (8 atoms): 13 s on 4 vCPUs (AMD EPYC).", "r²SCAN+rVV10 single point, 2 runs (8 atoms): 12 s (5×5×5 k-mesh, light settings) and 28 s (36 k-points, spin-polarised) on 4 vCPUs (AMD EPYC).", "r²SCAN+rVV10 single point, 2 runs (8 atoms, 5×5×5 k-mesh, spin-polarised, light settings): 14 to 23 s each on 16 vCPUs (AMD EPYC).", "r²SCAN+rVV10 relaxation, 4 runs (8 atoms): from 14 s (135 k-points, 5 steps) to 1.9 min (288 k-points, spin-polarised, 5 steps) on 16 vCPUs (AMD EPYC), summing to 3.1 min.", "r²SCAN+rVV10 single point with band energies (8 atoms, 288 k-points, bands at 260 k-points, spin-polarised): 54 s on 16 vCPUs (AMD EPYC).", "Together these used 77 vCPU-minutes."]}}